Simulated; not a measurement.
{"film": "amorphous InGaZnO₄ (cooled at 270 K/ps)", "defect": "one added H", "method": "Plane-wave PAW DFT in VASP 6.6.1, with the potentials In_d, Ga_d_GW, Zn, O and H, at 450 eV, in a periodic amorphous cell of about 72 metal atoms, made self-consistent at the one k-point (¼, ¼, ¼). Each run begins with a rough one in PBEsol, which in a charged cell gives a BRMIX warning, as it starts from neutral atoms. Every run is a single point at a structure that r²SCAN relaxed in our DFT code, in a cell that a learned potential had quenched. A defect's structure is a minimum from a search about one site. It needn't be the lowest there, nor its charge the stable one. The cell has one defect for about 100 O, and a uniform background cancels any charge. Its O are matched to the perfect film's by the least movement, which also names any vacant site, and a distance from the defect is from the nearest of that site and its H. r²SCAN and LAK are meta-GGAs, and HSE06 is a screened hybrid. A quadrupole coupling, as NMR sees it, is C_Q = eQV_zz/h, where V_zz is the largest principal value in size of the electric field gradient at the nucleus, with the atoms at rest and no spin. η is that tensor's asymmetry, from 0 to 1, and near 1 the sign of C_Q means little. Q is 2.85783 for ²H, −25.58 for ¹⁷O, 772 for ¹¹⁵In, 107 for ⁷¹Ga and 122 for ⁶⁷Zn, in mb (Pyykkö, Mol. Phys. 116, 1328, 2018), the last good to 8%. The cores are frozen, so their polarisation is left out. The atoms described are any H, any hydroxyl's O, the nearest metal to any H on metal and, where electrons are trapped, the nearby metal or pair of metals whose spheres gain most s electrons in r²SCAN. Beside an H, those must also match the metals that hold the electrons in our DFT code. If that leaves no O or no metal, the most changed one is added, which is that within 4 Å whose 1s level the defect moves most, up or down. In, Ga and Zn count as bonded to O within 2.65, 2.35 and 2.5 Å, and to H within 2.45, 2.2 and 2.25, and H to O within 1.3.", "film's_making": "The film is modelled by 8 cubic, periodic and stoichiometric cells of 168 atoms, with no surface and no hydrogen of their own. A learned potential cooled each from a melt, at 270 K/ps from 1,900 to 700 K, at no pressure. r²SCAN relaxed the cells to zero pressure, though a cube keeps a shear stress of about 1 GPa, and aged them: it put a vacancy (neutral, and +2) or a proton at each O, or a hydride beside each metal atom, relaxed, undid that and relaxed again, and kept any form that was over 0.04 eV lower with no O–O or metal–metal bond. A wider search can still find lower ones. A sputtered or ALD film isn't made so, and its structure may differ.", "known_errors": "Against PySCF's r²SCAN with all electrons in 11 small molecules, the gradients at In, Ga and Zn were on average 10 to 12% too small with the usual potentials, and 2 to 4% with semicore ones, which free the next s and p shells. With either they were about 4% too small at O, and 3% too large at H. In four cells of amorphous InGaZnO₄, semicore potentials raised In's by 10%, Ga's by 9% and Zn's by 4%. No value here is corrected for that. In five defects' cells with the usual potentials, a cutoff of 600 eV or four k-points moved an element's in r²SCAN by under 1% on average. No larger cell was tried, and no second code has repeated a film.", "lab_check": "Against seven measured couplings of Zn, Ga and O in crystalline oxides and hydroxides, r²SCAN's median miss was 20%, which misses our bar of 15%, LAK's 20% and HSE06's 18%. r²SCAN's were 20 to 26% too small at three Ga, 43% at the one Zn, and up to 17% too large at three O. With semicore potentials, which we tried afterwards, its median miss was 18%. We found none at In or H, or in a film.", "series": "Quadrupole couplings: added H atoms in amorphous InGaZnO₄ (cooled at 270 K/ps)", "cell": {"name": "cell 7, site 154, from a later search", "atoms_with_no_defect": "In24 Ga24 Zn24 O96", "side_Å": 12.9, "film's_density_g/cm³": 5.75}, "charge": "+1", "hydrogen_is": "a hydroxyl", "atoms_within_4_Å_of_the_defect_or_described_below,_by_their_numbers_in_this_cell,_xyz_in_Å": "H 168: 0.00 0.00 0.00; O 140: -0.78 -0.55 0.21; O 120: 0.87 1.51 -1.09; Zn 49: 1.28 -0.04 -2.24; In 12: -2.26 -0.14 -1.29; In 20: -0.94 0.03 2.55; O 159: 1.12 0.20 2.51; Zn 50: -0.44 -2.64 1.12; O 106: -0.56 -0.58 -2.80; O 95: -1.43 1.89 1.82; O 119: 2.47 -1.18 -1.25; Ga 26: -0.41 2.65 -1.77; O 154: 1.51 -2.63 1.57; Ga 31: 2.48 2.28 -0.56; O 89: -2.00 1.79 -2.11; O 85: -1.91 -1.78 2.29; O 78: -0.90 -3.43 -0.59; O 157: -3.73 0.30 0.11; Ga 27: 1.74 -1.46 3.01; In 22: -0.89 -2.71 -2.53; O 138: 2.06 3.12 1.02; Zn 56: -3.29 1.79 1.36", "about_this_form": ["The film doesn't go back once this defect is undone, so its changes include a lasting rearrangement."], "nuclei": [{"nucleus": "²H of atom 168", "is": "a hydroxyl's H", "neighbours_(and_how_many_O_each_metal_has)": "nearest O at 0.974 and 2.05 Å; its O has In at 2.15 Å (5 O), Zn at 2.30 Å (5 O), In at 2.42 Å (5 O)", "C_Q_MHz": {"r²SCAN": 0.274, "LAK": 0.273, "HSE06": 0.275}, "η": {"r²SCAN": 0.06, "LAK": 0.06, "HSE06": 0.06}}, {"nucleus": "¹⁷O of atom 140", "is": "a hydroxyl's O", "neighbours_(and_how_many_O_each_metal_has)": "In at 2.15 Å (5 O), Zn at 2.30 Å (5 O), In at 2.42 Å (5 O); H at 0.974 Å", "from_the_defect_Å": 0.97, "in_the_perfect_film": "Zn at 1.91 Å (4 O), In at 2.10 Å (5 O), Zn at 2.14 Å (5 O), In at 2.31 Å (5 O)", "moved_from_there_Å": 0.2, "in_the_perfect_film_in_r²SCAN": {"C_Q_MHz": -3.33, "η": 0.47}, "C_Q_MHz": {"r²SCAN": -5.62, "LAK": -5.89, "HSE06": 5.73}, "η": {"r²SCAN": 0.98, "LAK": 0.86, "HSE06": 0.97}}, {"nucleus": "¹¹⁵In of atom 22", "is": "the most changed metal within 4 Å", "neighbours": "O at 2.07, 2.13, 2.15, 2.17 and 2.17 Å; nearest metal Ga at 3.08 Å", "from_the_defect_Å": 3.81, "in_the_perfect_film": "O at 2.07, 2.11, 2.11, 2.14 and 2.21 Å; nearest metal Ga at 3.08 Å", "moved_from_there_Å": 0.06, "in_the_perfect_film_in_r²SCAN": {"C_Q_MHz": 131, "η": 0.36}, "C_Q_MHz": {"r²SCAN": 171, "LAK": 167, "HSE06": 179}, "η": {"r²SCAN": 0.25, "LAK": 0.25, "HSE06": 0.27}}], "other_atoms_within_4_Å": {"columns": "the atom (and its neighbours), its distance from the defect in Å, C_Q in MHz in the perfect film in r²SCAN, the same here in r²SCAN, LAK and HSE06, and η here in r²SCAN", "rows": ["O 120 (Ga2Zn) 2.05 5.65 4.22 3.94 4.37 0.91", "Zn 49 (4 O) 2.58 -28.0 -13.3 -13.6 -14.1 0.55", "In 12 (5 O) 2.60 222 110 109 116 0.97", "In 20 (5 O) 2.72 -211 209 208 221 0.80", "O 159 (In2Ga, was In2GaZn) 2.75 1.98 4.98 4.57 5.25 0.28", "Zn 50 (5 O) 2.90 -6.6 11.3 11.5 11.7 0.38", "O 106 (In2GaZn, was In2Ga) 2.91 4.41 -2.86 -2.85 -2.94 0.30", "O 95 (InGaZn) 2.98 3.44 3.36 3.13 3.52 0.12", "O 119 (InGaZn2) 3.01 2.13 -3.37 -3.13 -3.52 0.65", "Ga 26 (4 O) 3.21 14.4 11.4 11.4 12.1 0.26", "O 154 (InGaZn) 3.41 3.94 4.03 3.69 4.24 0.44", "Ga 31 (4 O) 3.41 12.0 12.1 12.0 12.4 0.76", "O 89 (In2Ga) 3.42 5.58 5.53 5.11 5.81 0.10", "O 85 (In2Zn2) 3.48 3.22 2.95 2.67 3.15 0.57", "O 78 (InGaZn) 3.60 4.94 5.25 4.85 5.48 0.20", "O 157 (InGaZn) 3.74 5.17 4.61 4.24 4.81 0.47", "Ga 27 (4 O) 3.77 -16.9 -12.7 -12.8 -13.4 0.84", "O 138 (In2Ga, was In2GaZn) 3.87 3.50 4.16 3.89 4.37 0.32", "Zn 56 (4 O) 3.98 24.4 25.0 25.4 25.4 0.78"]}, "run_times": ["r²SCAN ground state, with core levels and field gradients, in VASP, 2 runs (168 to 169 atoms): 665 to 680 s each on 16 vCPUs (AMD EPYC).", "LAK ground state, with core levels and field gradients, in VASP (169 atoms): 557 s on 16 vCPUs (AMD EPYC).", "HSE06 ground state, with core levels and field gradients, in VASP (169 atoms): 4,652 s on 16 vCPUs (Intel Xeon)."]}